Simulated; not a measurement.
{"title": "Selective deposition: binding and first reactions of HfCp₂Cl₂ [dichlorobis(cyclopentadienyl)hafnium] on Si(100)-(2×1), with one H on each dimer atom", "notation": "A star marks what is bound to the surface. Cp is cyclopentadienyl.", "series": [{"series": "Selective deposition: HfCp₂Cl₂ [dichlorobis(cyclopentadienyl)hafnium] on each surface", "what_changes": "the surface"}, {"series": "Selective deposition: each precursor on Si(100)-(2×1), with one H on each dimer atom", "what_changes": "the precursor"}], "method": {"slab": "The slab was cut from the bulk crystal, with 7 atomic layers and an H-capped back. The lowest 2 layers and their H are held. For this record DFT relaxed all but the 32 held atoms of the slab's 80 (Si₅₆H₂₄), in a periodic cell of 10.87 by 10.87 Å at 90° (1.18 nm²) that is 32.5 Å high.", "dft": "Plane-wave PAW DFT, with a cutoff of 510 eV (around which the plane waves fade out), a 2×2 mesh of k-points shifted from Γ by 0.5 and 0.5 of a step, Gaussian smearing of 0.01 eV and a dipole correction. Each gas is one molecule in a box, at the same cutoff. Structures were converged on r²SCAN+rVV10's own forces, to 0.03 eV/Å unless a doubt says otherwise, by our optimiser, in which a learned potential only chooses the next point. Each energy is then a single point with a search for lower electronic states, magnetic ones included. The values in HSE06-D3(BJ), optB88-vdW, rev-vdW-DF2 and ωB97M-V are such single points on r²SCAN+rVV10's structures, and not those methods' own minima or saddles. ωB97M-V was run only where r²SCAN+rVV10 gives the slab a gap of over 1.2 eV in all the states concerned.", "search_for_poses": "Poses of the whole molecule were proposed by the learned potential PET-MAD-S 1.6.0 and another learned potential, from 240 starts and by brief heating. DFT relaxed 7 of the lowest. The bound state is the lowest that stayed whole, of those and of the reactions' own starts, and a lower one may exist.", "search_for_reactions": "The sorts of reaction were chosen by rule, from the molecule's groups and the face's sites. Each was searched with the potential PET-MAD (PET-MAD-S 1.6, learned from r²SCAN without spin), with D3(BJ) added, from many docked starts at a few sites of each kind and from the lowest poses, by climbing from half-made bonds and by driving them. A second search with a learned potential proposed further paths. DFT followed the likeliest paths of the likeliest sorts, going by their tops and by how firmly their products are held. A product is its own path's, and a lower one may lie at another site. A saddle has a negative curvature in DFT, and was followed down on both sides. No barrier was searched for between the gas, the bound state and a path's own start. A lower path, or another reaction altogether, may exist.", "warnings": "The optimiser's points go through the program's interface for dynamics, which can warn of a trajectory's energy whenever the search jumps to an unrelated structure. A real change of electronic state at a given structure shows against its single point, and is then listed as a doubt.", "states": "All of these are r²SCAN+rVV10's, unless a key names another method. An atom's number is its place in the cell, and a bonded neighbour is any atom within about 1.3 times the sum of the covalent radii, which at a saddle can be a mere contact. Energies count from the surface before the step, with any arriving gas far away. An imaginary wavenumber is from DFT's curvature along a direction that the optimiser's model gave, so its size is a lower limit. Bader's charges are left out where their basins were doubtful, and on a slab with covalent bonds between like atoms, where their signs can mislead. Löwdin's are on another scale, and are too positive by the electrons that their orbitals miss, as their mean shows. A slab's gap and edges are those of the whole thin slab at its k-points, surface states and underside included, so they aren't the material's own. Those points omit Γ, so they can overstate even the slab's gap, and serve only to compare states. Where a molecule has no bound empty level, its LUMO is a state of its box. The dipole is the whole cell's, and is positive where its positive end is on top. Lists of vibrations hold the other atoms still, and so can give a smaller imaginary one. Positions are those of the molecule and the atoms that hold it, with the vacuum along +z."}, "known_errors": ["This method's transition states missed our check against measurements: r²SCAN+rVV10 put 18 of 19, mostly of small molecules on silicon and metals, lower against the gas than experiments do, and was off by 0.38 eV on average (76% of their mean size, or 3.7 decades in a rate at 250 °C), and rev-vdW-DF2 by 0.30 eV (59%). A second check judged r²SCAN+rVV10's mean errors by pass marks that we fixed beforehand. Its measurements are mostly of small molecules, and its desorptions mostly of weakly bound ones, near 200 K. The 55 free-energy barriers to desorption from metals were 22% off, mostly too high, which passes, but is no better than guessing one value for all (rev-vdW-DF2 was 30% off, mostly too low, and misses). Without Au and Ag r²SCAN+rVV10's error is 32%, which would miss. The 31 on bare oxides and graphite were 18% off, which passes (rev-vdW-DF2 was 29% off, and misses). The 20 prefactors of desorption were 1.5 decades off, mostly too high, which only just passes, but is no better than guessing one value for all. The 16 free-energy barriers to a first reaction on metals were 26% off, mostly too low, which misses (rev-vdW-DF2 was 26% off, mostly too low, and misses). The 14 free-energy barriers to a layer's decomposition on metals were 51% off, mostly too high, which misses, and is no better than guessing one value for all (rev-vdW-DF2 was 50% off, and misses). The worst was four times too high, in a perfect layer that left its fragments no free site, and 3 more layers gave no value. The 10 chances that a precursor reacts at a collision were 4.2 decades off, too high in 8, which misses, and is no better than guessing one value for all (rev-vdW-DF2 was 4.0 decades off, too high in 8, and misses). About half of those references are our estimates from the dose that saturates a face, whereas the calculation is for its best site. The 12 chances that H₂ or CH₄ reacts at a collision with a metal were 1.6 decades off, too high in 12, which passes (rev-vdW-DF2 was 1.0 decades off, too high in 10, and passes). The 43 full layers' densities were 27% off, which misses. On metals the outcome was right for 42 of 43 molecules that react on heating, and 18 of 27 that leave whole, which misses. Another 5 of its slowest cases hadn't ended. No rate was checked for a precursor of Mo, Ru or Hf, on a native oxide, or for any precursor on a layer.", "In r²SCAN+rVV10, 39 bound states moved by 0.02 eV on average (1% of the binding), and by 0.2 eV at most. The tops of 34 fastest reactions moved by 0.11 eV (11% of the barrier): four were lower by 0.1 to 0.5 eV, and three were higher, the worst by 0.8 and 1.2 eV. Once a slower reaction's top fell by 0.5 eV, which made it the fastest. Both searches share their potentials and their rules for sites, so they can miss the same path.", "Outside the rates, energies are electronic ones, extrapolated to no smearing, with no zero-point, thermal or entropy terms and no spin–orbit coupling. They hold for this slab and coverage, and the slab's size wasn't varied for this case.", "The face is one ideal slab, without steps, defects or impurities other than any that its description names, and it carries one such molecule in each cell.", "These are calculated steps on ideal slabs, and no forecast of whether or where a film grows, even where the methods agree. A rule that we built on such steps called 22 of 50 published cases of selective deposition rightly (44%), where always saying “no selectivity” gets 25.", "Our H-terminated Si(100) is taken to keep all its H, but a dimer's loss of H₂ costs only 2.2 eV on average in r²SCAN+rVV10. So a hot face has some bare dimers, whose reactions are left out, and can outweigh those that are given."], "doubts": ["This is the flat monohydride, whereas a wafer that was last cleaned in HF is rougher and richer in H."], "binding": {"value": {"quantity": "adsorption energy, which is negative where it binds. With its sign turned it's the barrier to desorption, if none lies in the way of adsorption", "eV": {"r²SCAN+rVV10": -0.55, "HSE06-D3(BJ)": -0.75, "optB88-vdW": -0.73, "rev-vdW-DF2": -0.53, "ωB97M-V": -0.73}, "agreement": "The slab's 5 methods with dispersion agree on the sign, and span 0.22 eV, or 40% of r²SCAN+rVV10's value."}, "relaxed_poses_above_the_lowest_in_r²SCAN+rVV10_eV": "0.00, 0.00, 0.00, 0.08, 0.08, 0.08, 0.08. These are the relaxations' own energies, before any search for a lower magnetic state.", "held_by": "no bond or hydrogen bond, going by distances", "shortest_distances_Å": {"its Hf to the face's H": 3.34}, "states": {"the surface alone": {"bonded_neighbours_Å": {"H77": "Si53 1.49", "H80": "Si56 1.49"}, "loewdin_charges_e": {"H77": -0.04, "H80": -0.04, "mean of all atoms": 0.04}, "gap_eV": {"r²SCAN+rVV10": 1.69, "HSE06-D3(BJ)": 2.12}, "band_edges_from_the_vacuum_eV": {"r²SCAN+rVV10": {"highest_filled": -5.24, "lowest_empty": -3.56}, "HSE06-D3(BJ)": {"highest_filled": -5.49, "lowest_empty": -3.37}}, "dipole_e_Å": 0.04}, "the free molecule": {"bonded_neighbours_Å": {"Hf81": "Cl103 2.40, Cl102 2.40, 10 C at 2.48 to 2.53", "Cl103": "Hf81 2.40"}, "loewdin_charges_e": {"Hf81": 1.21, "Cl103": -0.35, "mean of all atoms": 0.04}, "homo_lumo_gap_eV": {"r²SCAN+rVV10": 3.87, "HSE06-D3(BJ)": 4.66}}, "the bound molecule": {"bonded_neighbours_Å": {"H77": "Si53 1.49", "H80": "Si56 1.49", "Hf81": "Cl102 2.40, Cl103 2.41, 10 C at 2.48 to 2.52", "Cl103": "Hf81 2.41"}, "loewdin_charges_e": {"H77": -0.08, "H80": -0.06, "Hf81": 1.21, "Cl103": -0.35, "mean of all atoms": 0.04}, "gap_eV": {"r²SCAN+rVV10": 1.68, "HSE06-D3(BJ)": 2.11}, "dipole_e_Å": 0.26}}, "vibrations": {"method": "r²SCAN+rVV10, harmonic, with imaginary wavenumbers written as negative", "moving_atoms": "C10H10Cl2Hf", "zero_point_energy_less_the_reactants_eV": 0.01, "wavenumbers_per_cm": [3252, 3247, 3239, 3235, 3233, 3232, 3222, 3220, 3219, 3215, 1472, 1470, 1465, 1464, 1398, 1395, 1393, 1388, 1284, 1283, 1153, 1151, 1089, 1084, 1084, 1079, 1041, 1039, 1033, 1029, 931, 928, 925, 918, 864, 860, 859, 859, 842, 836, 829, 823, 822, 817, 626, 625, 622, 615, 329, 317, 302, 295, 283, 280, 254, 239, 165, 150, 147, 135, 124, 79, 57, 51, 49, 29, 22, 13, 11]}, "positions_Å": "Si53 -3.25 5.96 14.92; Si56 0.53 2.18 14.94; H77 -2.94 5.59 16.32; H80 0.17 2.51 16.35; Hf81 -1.29 5.11 19.18; C82 -3.35 3.87 18.54; C83 -2.29 3.20 17.87; C84 -1.45 2.62 18.85; C85 -2.01 2.90 20.12; C86 -3.18 3.67 19.93; H87 -4.16 4.40 18.07; H88 -2.13 3.19 16.81; H89 -0.53 2.09 18.66; H90 -1.58 2.61 21.07; H91 -3.83 4.03 20.71; C92 -3.06 6.85 19.44; C93 -2.46 6.67 20.72; C94 -1.14 7.16 20.65; C95 -0.90 7.60 19.33; C96 -2.09 7.41 18.59; H97 -4.08 6.60 19.17; H98 -2.94 6.26 21.59; H99 -0.42 7.14 21.45; H100 0.03 7.97 18.94; H101 -2.23 7.64 17.54; Cl102 0.62 4.59 20.54; Cl103 -0.09 5.35 17.10"}, "reactions": [{"sort": "a swap of its Cl for the hydrogen of the face's Si–H", "equation": "Si–H* + HfCp₂Cl₂ → Si–Cl* + HfH(C₅H₅)₂Cl", "reacting_bonds": {"where_the_path's_search_began": "at a SiH bonded to three Si", "bonds_to_form": ["Si55–Cl102", "Hf81–H79"], "bonds_to_break": ["Si55–H79"], "bonds_free_to_break_or_stay": ["Hf81–Cl102"]}, "outcome": "One saddle was found on the path.", "values": [{"quantity": "barrier, from the bound molecule to the highest saddle", "eV": {"r²SCAN+rVV10": 1.36, "HSE06-D3(BJ)": 1.32, "optB88-vdW": 1.31, "rev-vdW-DF2": 1.27, "ωB97M-V": 1.43}, "agreement": "The slab's 5 methods with dispersion span 0.16 eV, or 12% of r²SCAN+rVV10's value."}, {"quantity": "energy of the highest saddle, from the reactants apart", "eV": {"r²SCAN+rVV10": 0.81, "HSE06-D3(BJ)": 0.57, "optB88-vdW": 0.57, "rev-vdW-DF2": 0.74, "ωB97M-V": 0.69}, "agreement": "The slab's 5 methods with dispersion agree on the sign, and span 0.24 eV, or 30% of r²SCAN+rVV10's value."}, {"quantity": "reaction energy with all the products on the surface, from the reactants apart", "eV": {"r²SCAN+rVV10": 0.33, "HSE06-D3(BJ)": 0.1, "optB88-vdW": 0.1, "rev-vdW-DF2": 0.28, "ωB97M-V": 0.16}, "agreement": "The slab's 5 methods with dispersion agree on the sign, and span 0.23 eV, or 70% of r²SCAN+rVV10's value."}, {"quantity": "reaction energy with the by-product in the gas, from the reactants apart", "eV": {"r²SCAN+rVV10": 0.8, "HSE06-D3(BJ)": 0.72, "optB88-vdW": 0.73, "rev-vdW-DF2": 0.73, "ωB97M-V": 0.76}, "agreement": "The slab's 5 methods with dispersion agree on the sign, and span 0.08 eV, or 10% of r²SCAN+rVV10's value."}, {"quantity": "desorption energy of the by-product, which includes the surface's relaxation afterwards, with no barrier searched for", "eV": {"r²SCAN+rVV10": 0.46, "HSE06-D3(BJ)": 0.62, "optB88-vdW": 0.63, "rev-vdW-DF2": 0.45, "ωB97M-V": 0.6}, "agreement": "The slab's 5 methods with dispersion agree on the sign, and span 0.18 eV, or 39% of r²SCAN+rVV10's value."}], "states": [{"state": "the path's start", "is": "a minimum", "energy_eV": -0.47, "lengths_Å": {"Si55–Cl102": 3.82, "Hf81–H79": 4.19, "Si55–H79": 1.49, "Hf81–Cl102": 2.4}, "bonded_neighbours_Å": {"Si55": "H79 1.49, Si42 2.36, Si47 2.36, Si54 2.41", "H79": "Si55 1.49", "Hf81": "Cl102 2.40, Cl103 2.40, 10 C at 2.48 to 2.53", "Cl102": "Hf81 2.40"}, "loewdin_charges_e": {"Si55": 0.16, "H79": -0.04, "Hf81": 1.2, "Cl102": -0.33, "mean of all atoms": 0.04}, "gap_eV": {"r²SCAN+rVV10": 1.68, "HSE06-D3(BJ)": 2.11}, "dipole_e_Å": 0.58}, {"state": "the saddle", "is": "a saddle", "energy_eV": 0.81, "lengths_Å": {"Si55–Cl102": 2.23, "Hf81–H79": 1.95, "Si55–H79": 1.83, "Hf81–Cl102": 3.35}, "angles_deg": {"H79–Si55–Cl102": 78, "Hf81–Cl102–Si55": 78, "Si55–H79–Hf81": 148, "Cl102–Hf81–H79": 50}, "imaginary_wavenumber_per_cm": 30, "bonded_neighbours_Å": {"Si55": "H79 1.83, Cl102 2.23, Si42 2.36, Si47 2.39, Si54 2.47", "H79": "Si55 1.83, Hf81 1.95", "Hf81": "H79 1.95, Cl103 2.39, 10 C at 2.48 to 2.52", "Cl102": "Si55 2.23"}, "loewdin_charges_e": {"Si55": 0.35, "H79": -0.21, "Hf81": 1.19, "Cl102": -0.32, "mean of all atoms": 0.04}, "gap_eV": {"r²SCAN+rVV10": 1.63, "HSE06-D3(BJ)": 2.06}, "dipole_e_Å": 0.73}, {"state": "the path's end", "is": "a minimum", "energy_eV": 0.33, "lengths_Å": {"Si55–Cl102": 2.09, "Hf81–H79": 1.82, "Si55–H79": 3.58, "Hf81–Cl102": 4.51}, "bonded_neighbours_Å": {"Si55": "Cl102 2.09, Si47 2.35, Si42 2.35, Si54 2.43", "H79": "Hf81 1.82", "Hf81": "H79 1.82, Cl103 2.39, 10 C at 2.46 to 2.52", "Cl102": "Si55 2.09"}, "loewdin_charges_e": {"Si55": 0.37, "H79": -0.23, "Hf81": 1.09, "Cl102": -0.25, "mean of all atoms": 0.04}, "gap_eV": {"r²SCAN+rVV10": 1.66, "HSE06-D3(BJ)": 2.09}, "dipole_e_Å": 0.39}, {"state": "the surface after the step", "is": "a minimum", "lengths_Å": {"Si55–Cl102": 2.08}, "bonded_neighbours_Å": {"Si55": "Cl102 2.08, Si42 2.35, Si47 2.35, Si54 2.41", "Cl102": "Si55 2.08"}, "loewdin_charges_e": {"Si55": 0.37, "Cl102": -0.25, "mean of all atoms": 0.04}, "gap_eV": {"r²SCAN+rVV10": 1.67, "HSE06-D3(BJ)": 2.1}, "band_edges_from_the_vacuum_eV": {"r²SCAN+rVV10": {"highest_filled": -5.45, "lowest_empty": -3.78}, "HSE06-D3(BJ)": {"highest_filled": -5.7, "lowest_empty": -3.61}}, "dipole_e_Å": -0.1}, {"state": "the leaving gas", "is": "a molecule of HfC₁₀H₁₁Cl", "lengths_Å": {"Hf81–H79": 1.81}, "bonded_neighbours_Å": {"H79": "Hf81 1.81", "Hf81": "H79 1.81, Cl103 2.38, 10 C at 2.46 to 2.51"}, "loewdin_charges_e": {"H79": -0.22, "Hf81": 1.08, "mean of all atoms": 0.04}, "homo_lumo_gap_eV": {"r²SCAN+rVV10": 3.99, "HSE06-D3(BJ)": 4.8}}], "vibrations_at_its_top": {"method": "r²SCAN+rVV10, harmonic, with imaginary wavenumbers written as negative", "moving_atoms": "C10H11Cl2HfSi", "zero_point_energy_less_the_reactants_eV": -0.02, "wavenumbers_per_cm": [3251, 3249, 3246, 3241, 3236, 3232, 3224, 3221, 3218, 3214, 1468, 1466, 1464, 1462, 1400, 1396, 1390, 1386, 1334, 1281, 1278, 1152, 1150, 1090, 1085, 1081, 1075, 1038, 1035, 1033, 1027, 953, 934, 930, 927, 915, 865, 860, 859, 858, 850, 835, 833, 828, 825, 821, 665, 627, 626, 623, 614, 376, 350, 329, 320, 303, 297, 277, 274, 260, 256, 184, 164, 149, 143, 125, 90, 80, 72, 58, 51, 40, 33, 18, -32]}, "positions_Å": {"the saddle": "Si42 6.86 9.44 13.76; Si47 9.58 12.10 13.69; Si54 10.36 8.70 14.96; Si55 8.58 10.41 15.06; H79 8.24 9.61 16.67; Hf81 8.18 9.77 18.61; C82 10.15 9.93 20.15; C83 10.69 9.77 18.85; C84 10.35 10.91 18.10; C85 9.60 11.79 18.93; C86 9.50 11.18 20.20; H87 10.22 9.21 20.95; H88 11.22 8.90 18.49; H89 10.62 11.10 17.07; H90 9.20 12.75 18.64; H91 9.02 11.61 21.07; C92 6.27 9.21 20.13; C93 6.47 10.61 20.23; C94 6.18 11.19 18.98; C95 5.77 10.15 18.10; C96 5.83 8.93 18.82; H97 6.44 8.48 20.90; H98 6.78 11.14 21.12; H99 6.25 12.23 18.72; H100 5.49 10.27 17.07; H101 5.62 7.95 18.42; Cl102 7.71 12.09 16.24; Cl103 8.59 7.42 18.70", "the surface after the step": "Si42 6.86 9.43 13.72; Si47 9.59 12.16 13.72; Si54 10.37 8.66 14.94; Si55 8.66 10.36 14.91; Cl102 8.12 10.91 16.84"}}, {"sort": "exchange of its C₅H₅ with the face's Si–H", "equation": "Si–H* + HfCp₂Cl₂ → Si–Hf(C₅H₅)Cl₂* + CpH", "reacting_bonds": {"where_the_path's_search_began": "at a SiH bonded to three Si, with that group's own hydrogen", "bonds_to_form": ["H74–C95", "Hf81–Si50"], "bonds_to_break": ["Si50–H74"], "bonds_free_to_break_or_stay": ["Hf81–C92", "Hf81–C93", "Hf81–C94", "Hf81–C95", "Hf81–C96"]}, "outcome": "One saddle was found on the path.", "values": [{"quantity": "barrier, from the bound molecule to the highest saddle", "eV": {"r²SCAN+rVV10": 2.17, "HSE06-D3(BJ)": 2.1, "optB88-vdW": 2.09, "rev-vdW-DF2": 2.0, "ωB97M-V": 2.44}, "agreement": "The slab's 5 methods with dispersion span 0.44 eV, or 20% of r²SCAN+rVV10's value."}, {"quantity": "energy of the highest saddle, from the reactants apart", "eV": {"r²SCAN+rVV10": 1.62, "HSE06-D3(BJ)": 1.35, "optB88-vdW": 1.36, "rev-vdW-DF2": 1.47, "ωB97M-V": 1.7}, "agreement": "The slab's 5 methods with dispersion agree on the sign, and span 0.35 eV, or 22% of r²SCAN+rVV10's value."}, {"quantity": "reaction energy with all the products on the surface, from the reactants apart", "eV": {"r²SCAN+rVV10": 0.87, "HSE06-D3(BJ)": 0.53, "optB88-vdW": 0.57, "rev-vdW-DF2": 0.79, "ωB97M-V": 0.74}, "agreement": "The slab's 5 methods with dispersion agree on the sign, and span 0.34 eV, or 39% of r²SCAN+rVV10's value."}, {"quantity": "reaction energy with the by-product in the gas, from the reactants apart", "eV": {"r²SCAN+rVV10": 0.96, "HSE06-D3(BJ)": 0.6, "optB88-vdW": 0.7, "rev-vdW-DF2": 0.82, "ωB97M-V": 0.9}, "agreement": "The slab's 5 methods with dispersion agree on the sign, and span 0.36 eV, or 38% of r²SCAN+rVV10's value."}, {"quantity": "desorption energy of the by-product, which includes the surface's relaxation afterwards, with no barrier searched for", "eV": {"r²SCAN+rVV10": 0.08, "HSE06-D3(BJ)": 0.07, "optB88-vdW": 0.13, "rev-vdW-DF2": 0.03, "ωB97M-V": 0.16}, "agreement": "The slab's 5 methods with dispersion agree on the sign, and span 0.13 eV, about a value near zero."}], "states": [{"state": "the saddle", "is": "a saddle", "energy_eV": 1.62, "lengths_Å": {"H74–C95": 1.3, "Hf81–Si50": 2.96, "Si50–H74": 2.26, "Hf81–C92": 2.54, "Hf81–C93": 2.53, "Hf81–C94": 2.54, "Hf81–C95": 2.49, "Hf81–C96": 2.57}, "angles_deg": {"Si50–H74–C95": 176, "Hf81–C95–H74": 57, "H74–Si50–Hf81": 45, "C92–Hf81–Si50": 131, "C93–Hf81–Si50": 133, "C94–Hf81–Si50": 102, "C95–Hf81–Si50": 81, "C96–Hf81–Si50": 100}, "imaginary_wavenumber_per_cm": 244, "bonded_neighbours_Å": {"Si50": "Si42 2.39, Si41 2.39, Si53 2.45, Hf81 2.96", "H74": "C95 1.30, Hf81 2.09", "Hf81": "H74 2.09, 10 C at 2.49 to 2.57, Cl102 2.53, Cl103 2.54, Si50 2.96", "C92": "H97 1.08, C96 1.38, C93 1.45, Hf81 2.54", "C93": "H98 1.08, C94 1.38, C92 1.45, Hf81 2.53", "C94": "H99 1.07, C93 1.38, C95 1.47, Hf81 2.54", "C95": "H100 1.09, H74 1.30, C94 1.47, C96 1.47, Hf81 2.49", "C96": "H101 1.07, C92 1.38, C95 1.47, Hf81 2.57"}, "loewdin_charges_e": {"Si50": -0.02, "H74": 0.15, "Hf81": 1.06, "C92": -0.16, "C93": -0.15, "C94": -0.1, "C95": -0.21, "C96": -0.1, "mean of all atoms": 0.04}, "gap_eV": {"r²SCAN+rVV10": 1.48, "HSE06-D3(BJ)": 1.93}, "dipole_e_Å": 0.88}, {"state": "the path's end", "is": "a minimum", "energy_eV": 0.87, "lengths_Å": {"H74–C95": 1.1, "Hf81–Si50": 2.75, "Si50–H74": 5.16, "Hf81–C92": 3.67, "Hf81–C93": 2.83, "Hf81–C94": 2.98, "Hf81–C95": 3.92, "Hf81–C96": 4.21}, "bonded_neighbours_Å": {"Si50": "Si42 2.38, Si53 2.41, Si41 2.41, Hf81 2.75", "H74": "C95 1.10", "Hf81": "Cl103 2.37, Cl102 2.39, C85 2.47, C84 2.49, C86 2.49, C82 2.49, C83 2.50, C93 2.83, Si50 2.75", "C92": "H97 1.08, C96 1.35, C93 1.46", "C93": "H98 1.08, C94 1.36, C92 1.46, Hf81 2.83", "C94": "H99 1.08, C93 1.36, C95 1.49", "C95": "H74 1.10, H100 1.10, C94 1.49, C96 1.49", "C96": "H101 1.08, C92 1.35, C95 1.49"}, "loewdin_charges_e": {"Si50": -0.14, "H74": 0.23, "Hf81": 1.11, "C92": -0.15, "C93": -0.17, "C94": -0.11, "C95": -0.27, "C96": -0.1, "mean of all atoms": 0.04}, "gap_eV": {"r²SCAN+rVV10": 1.56, "HSE06-D3(BJ)": 2.1}, "dipole_e_Å": 0.83}, {"state": "the surface after the step", "is": "a minimum", "lengths_Å": {"Hf81–Si50": 2.7}, "bonded_neighbours_Å": {"Si50": "Si42 2.38, Si41 2.38, Si53 2.41, Hf81 2.70", "Hf81": "Cl102 2.33, Cl103 2.33, C82 2.42, C86 2.47, C83 2.47, C85 2.50, C84 2.50, Si50 2.70"}, "loewdin_charges_e": {"Si50": -0.21, "Hf81": 1.11, "mean of all atoms": 0.04}, "gap_eV": {"r²SCAN+rVV10": 1.69, "HSE06-D3(BJ)": 2.12}, "band_edges_from_the_vacuum_eV": {"r²SCAN+rVV10": {"highest_filled": -4.53, "lowest_empty": -2.84}, "HSE06-D3(BJ)": {"highest_filled": -4.74, "lowest_empty": -2.62}}, "dipole_e_Å": 0.51}]}, {"sort": "scission of its Hf–Cl bond", "equation": "HfCp₂Cl₂ → Hf(C₅H₅)₂Cl* + Cl*, opening one of the face's Si–Si bonds", "reacting_bonds": {"where_the_path's_search_began": "with the molecule's Hf brought to a SiH bonded to three Si, and its Cl to a SiH bonded to three Si, across the bond between those", "bonds_to_form": ["Hf81–Si49", "Cl102–Si52"], "bonds_to_break": ["Hf81–Cl102", "Si49–Si52"]}, "outcome": "Two saddles were found on the path. Another proposed path has a saddle 0.21 eV lower in r²SCAN+rVV10, but was passed over, as its product was poorer or its other stages higher or not found.", "doubts": ["Some of these results are doubtful; see the notes after them."], "values": [{"quantity": "barrier, from the bound molecule to the highest saddle", "eV": {"r²SCAN+rVV10": 2.22, "HSE06-D3(BJ)": 2.12, "optB88-vdW": 2.1, "rev-vdW-DF2": 2.06}, "agreement": "The slab's 4 methods with dispersion span 0.16 eV, or 7% of r²SCAN+rVV10's value."}, {"quantity": "energy of the highest saddle, from the reactants apart", "eV": {"r²SCAN+rVV10": 1.67, "HSE06-D3(BJ)": 1.38, "optB88-vdW": 1.36, "rev-vdW-DF2": 1.53}, "agreement": "The slab's 4 methods with dispersion agree on the sign, and span 0.31 eV, or 19% of r²SCAN+rVV10's value."}, {"quantity": "reaction energy with all the products on the surface, from the reactants apart", "eV": {"r²SCAN+rVV10": 0.21, "HSE06-D3(BJ)": -0.16, "optB88-vdW": -0.06, "rev-vdW-DF2": 0.16}, "agreement": "The slab's 4 methods with dispersion disagree on the sign, and span 0.37 eV, or 176% of r²SCAN+rVV10's value."}], "notes": ["HSE06-D3(BJ)'s values are less sure, since the program warned of saddle 2 (dispersion reference change)."], "states": [{"state": "saddle 1", "is": "a saddle", "energy_eV": 1.67, "lengths_Å": {"Hf81–Si49": 3.58, "Cl102–Si52": 2.32, "Hf81–Cl102": 4.92, "Si49–Si52": 2.43}, "angles_deg": {"Cl102–Hf81–Si49": 55, "Si52–Si49–Hf81": 101, "Hf81–Cl102–Si52": 71, "Si49–Si52–Cl102": 118}, "imaginary_wavenumber_per_cm": 47, "bonded_neighbours_Å": {"Si49": "H73 1.61, Si41 2.36, Si48 2.37, Si52 2.43", "Si52": "H76 1.50, Cl102 2.32, Si49 2.43, Si44 2.44, Si43 2.44", "Hf81": "H73 1.98, Cl103 2.35, 10 C at 2.44 to 2.49", "Cl102": "Si52 2.32"}, "loewdin_charges_e": {"Si49": 0.2, "Si52": 0.32, "Hf81": 1.23, "Cl102": -0.45, "mean of all atoms": 0.04}, "gap_eV": {"r²SCAN+rVV10": 0.88, "HSE06-D3(BJ)": 1.43}, "dipole_e_Å": 0.91, "other_bonds_since_the_reactants": "H73–Hf81 formed"}, {"state": "the path's end", "is": "a minimum", "energy_eV": 0.21, "lengths_Å": {"Hf81–Si49": 2.81, "Cl102–Si52": 2.09, "Hf81–Cl102": 5.74, "Si49–Si52": 4.01}, "bonded_neighbours_Å": {"Si49": "H73 1.52, Si48 2.39, Si41 2.39, Hf81 2.81", "Si52": "H76 1.49, Cl102 2.09, Si43 2.32, Si44 2.33", "Hf81": "Cl103 2.38, 10 C at 2.47 to 2.52, Si49 2.81", "Cl102": "Si52 2.09"}, "loewdin_charges_e": {"Si49": -0.07, "Si52": 0.47, "Hf81": 1.11, "Cl102": -0.26, "mean of all atoms": 0.04}, "gap_eV": {"r²SCAN+rVV10": 1.71, "HSE06-D3(BJ)": 2.15}, "dipole_e_Å": 0.65}], "notes_on_the_results": {"doubts": ["At saddle 1 none of the step's own bonds is clearly forming or breaking: each is either well beyond a bond's length or little changed by the unstable mode, in which Cl102 moves most. So it's either a very loose saddle or that of another motion on the way, such as a group's turning. Values that rest on it are this path's, and a better path may lie lower."]}}], "other_sorts_that_were_searched": [{"sort": "exchange of its Cl with the face's Si–H", "equation": "Si–H* + HfCp₂Cl₂ → Si–Hf(C₅H₅)₂Cl* + HCl", "outcome": "The potential ranked it behind those above, so DFT didn't follow it."}], "rates": {"about": "Rates are by transition-state theory, from each named method's energies on r²SCAN+rVV10's structures, with a value for each temperature. The spread is the range of the methods' logarithms. rev-vdW-DF2 and optB88-vdW are close kin, so their agreement shows little. Gases are ideal, with their translation, rigid rotation, symmetry number and spin. Calculated vibrations are r²SCAN+rVV10's harmonic ones, of the whole molecule and of the surface's light atoms that it engages. A small imaginary one counts as real, and any under 50 cm⁻¹ is raised to that. Estimated vibrations come from a rule of ours, which turns a gas's rigid motions into soft vibrations and is fitted to calculated ones, so their prefactors are only typical ones. On 919 calculated states, most of them outside that fit, it misses the free energy's thermal part by 12% on average (about 13-fold in a rate at 280 °C), and by far more with bulky ligands, so it's shifted to match a like calculated state where there is one. Every site is taken to cover 0.2 nm², to match the calculated one, to ignore its neighbours and to trap each molecule that strikes it while it's empty. Desorption follows from that by detailed balance. “At once” marks a constant over kT/h, about 10¹³ s⁻¹, where this theory fails and no spread is given. A reaction's rate is how fast an unreacted site is converted for good, if that were its only reaction. A product can fall back until its by-product leaves, or until a further step uses it up, which is assumed to take a second. Only the time that a site spends unreacted is counted, so a rate can exceed that step's. The rate includes the wait for a molecule, so it can't exceed the collisions, and methods that all reach that limit may still differ on the barrier. Tunnelling, other conformers and a weakly bound molecule's free gliding are left out, so the spread isn't the whole error. These are single steps on an ideal face, and not rates of growth.", "celsius": [150, 250, 350, 450], "gas_pressure_Pa": 10, "log10_collisions_with_a_site_per_second": [4.1, 4.1, 4.0, 4.0], "the_whole_molecule": {"vibrations": "calculated", "entropy_of_adsorption_J_per_mol_K_at_250_C_and_1_bar": -185, "desorption": {"log10_rate_constant_per_second": {"r²SCAN+rVV10": [12.2, "at once", "at once", "at once"], "rev-vdW-DF2": [12.4, "at once", "at once", "at once"], "optB88-vdW": [10.0, 11.5, 12.4, 13.1], "HSE06-D3(BJ)": [9.9, 11.4, 12.3, 13.0], "ωB97M-V": [10.0, 11.5, 12.4, 13.1], "spread": [2.5, null, null, null]}}, "log10_share_of_sites_taken_if_it_did_not_react": {"r²SCAN+rVV10": [-8.1, -9.1, -9.8, -10.3], "rev-vdW-DF2": [-8.3, -9.3, -10.0, -10.5], "optB88-vdW": [-5.9, -7.4, -8.4, -9.1], "HSE06-D3(BJ)": [-5.8, -7.3, -8.3, -9.0], "ωB97M-V": [-5.9, -7.4, -8.4, -9.1], "spread": [2.5, 2.0, 1.7, 1.5]}}, "reactions": [{"equation": "Si–H* + HfCp₂Cl₂ → Si–Cl* + HfH(C₅H₅)₂Cl", "vibrations": "calculated", "over_its_transition_state_from_the_bound_molecule": {"log10_prefactor_per_second_at_250_C": 12.1, "arrhenius_activation_energy_eV_at_250_C": {"r²SCAN+rVV10": 1.33, "rev-vdW-DF2": 1.24, "optB88-vdW": 1.27, "HSE06-D3(BJ)": 1.28, "ωB97M-V": 1.4}, "log10_rate_constant_per_second": {"r²SCAN+rVV10": [-3.7, -0.7, 1.4, 2.9], "rev-vdW-DF2": [-2.6, 0.2, 2.1, 3.5], "optB88-vdW": [-3.0, -0.1, 1.8, 3.3], "HSE06-D3(BJ)": [-3.1, -0.2, 1.8, 3.2], "ωB97M-V": [-4.5, -1.3, 0.8, 2.4], "spread": [1.9, 1.5, 1.3, 1.1]}}, "log10_reverse_rate_constant_per_second": {"r²SCAN+rVV10": [6.1, 7.2, 7.9, 8.4], "rev-vdW-DF2": [6.3, 7.3, 8.0, 8.5], "optB88-vdW": [6.2, 7.2, 8.0, 8.5], "HSE06-D3(BJ)": [6.2, 7.2, 8.0, 8.5], "ωB97M-V": [5.4, 6.6, 7.4, 8.0], "spread": [0.9, 0.7, 0.6, 0.5]}, "desorption_of_its_by_product": {"log10_rate_constant_per_second": {"r²SCAN+rVV10": ["at once", "at once", "at once", "at once"], "rev-vdW-DF2": ["at once", "at once", "at once", "at once"], "optB88-vdW": [11.4, 12.6, "at once", "at once"], "HSE06-D3(BJ)": [11.6, 12.8, "at once", "at once"], "ωB97M-V": [11.7, 12.9, "at once", "at once"]}}, "log10_chance_that_a_colliding_molecule_reacts_before_it_leaves": {"r²SCAN+rVV10": [-15.9, -13.9, -12.5, -11.5], "rev-vdW-DF2": [-15.0, -13.2, -11.9, -11.0], "optB88-vdW": [-13.1, -11.6, -10.6, -9.8], "HSE06-D3(BJ)": [-13.0, -11.6, -10.6, -9.8], "ωB97M-V": [-14.5, -12.8, -11.6, -10.7], "spread": [2.9, 2.3, 1.9, 1.7]}, "log10_rate_per_site_per_second_if_it_were_the_only_reaction": {"r²SCAN+rVV10": [-11.8, -9.8, -8.5, -7.5], "rev-vdW-DF2": [-10.9, -9.1, -7.9, -7.0], "optB88-vdW": [-8.9, -7.5, -6.6, -5.8], "HSE06-D3(BJ)": [-8.9, -7.5, -6.5, -5.8], "ωB97M-V": [-10.4, -8.7, -7.5, -6.7], "spread": [2.9, 2.3, 2.0, 1.7]}}, {"equation": "Si–H* + HfCp₂Cl₂ → Si–Hf(C₅H₅)Cl₂* + CpH", "vibrations": "calculated and estimated", "over_its_transition_state_from_the_bound_molecule": {"log10_prefactor_per_second_at_250_C": 12.1, "log10_rate_constant_per_second": {"r²SCAN+rVV10": [-13.3, -8.4, -5.1, -2.8], "rev-vdW-DF2": [-11.4, -6.9, -3.8, -1.6], "optB88-vdW": [-12.4, -7.7, -4.5, -2.2], "HSE06-D3(BJ)": [-12.5, -7.8, -4.6, -2.3], "ωB97M-V": [-16.5, -11.0, -7.3, -4.6], "spread": [5.1, 4.1, 3.5, 3.0]}}, "log10_rate_per_site_per_second_if_it_were_the_only_reaction": {"r²SCAN+rVV10": [-21.4, -17.6, -15.0, -13.1], "rev-vdW-DF2": [-19.6, -16.2, -13.8, -12.1], "optB88-vdW": [-18.3, -15.1, -12.9, -11.3], "HSE06-D3(BJ)": [-18.2, -15.1, -12.9, -11.3], "ωB97M-V": [-22.4, -18.4, -15.7, -13.7], "spread": [4.2, 3.3, 2.8, 2.4]}}, {"equation": "HfCp₂Cl₂ → Hf(C₅H₅)₂Cl* + Cl*, opening one of the face's Si–Si bonds", "note": "By r²SCAN+rVV10 at 350 °C its product mostly falls back, so its rate rests on the assumed further step, and would be higher if that is quicker.", "vibrations": "calculated and estimated", "over_its_transition_state_from_the_bound_molecule": {"log10_prefactor_per_second_at_250_C": 12.1, "log10_rate_constant_per_second": {"r²SCAN+rVV10": [-14.6, -9.5, -6.0, -3.5], "rev-vdW-DF2": [-12.7, -7.9, -4.7, -2.4], "optB88-vdW": [-13.1, -8.3, -5.0, -2.6], "HSE06-D3(BJ)": [-13.4, -8.5, -5.2, -2.8], "spread": [1.9, 1.6, 1.3, 1.1]}}, "log10_rate_per_site_per_second_if_it_were_the_only_reaction": {"r²SCAN+rVV10": [-22.6, -18.6, -16.8, -16.5], "rev-vdW-DF2": [-20.9, -17.4, -16.4, -16.1], "optB88-vdW": [-19.0, -15.7, -14.6, -14.6], "HSE06-D3(BJ)": [-19.1, -15.8, -14.0, -13.9], "spread": [3.6, 2.9, 2.8, 2.6]}}]}, "run_times": ["placing of the adsorbate's starts, by geometry alone: 8 s on 4 vCPUs (Intel Xeon).", "relaxations with a learned potential, and not DFT, 2 runs (103 atoms): 2 to 42 s each on one shared H100.", "anneals by molecular dynamics, and relaxations with a learned potential, and not DFT, 4 runs (80 to 103 atoms): 23 to 67 s each on one shared H100.", "search for poses with the learned potential PET-MAD-S 1.6.0 and D3 (103 atoms): 1,301 s on 16 vCPUs (AMD EPYC).", "r²SCAN+rVV10 relaxation, with the learned potential PET-MAD choosing the steps, 15 runs (80 to 103 atoms): 33 to 256 s each on 16 vCPUs (AMD EPYC, Intel Xeon).", "r²SCAN+rVV10 single point, with a search for lower electronic states, 20 runs (80 to 103 atoms): 51 to 1,227 s each on 16 vCPUs (AMD EPYC, Intel Xeon).", "r²SCAN+rVV10 relaxation of a molecule in the DFT code, with the learned potential PET-MAD choosing the steps (23 atoms): 28 s on 16 vCPUs (AMD EPYC).", "r²SCAN+rVV10 single point of a molecule in the DFT code, with a search for lower electronic states (23 atoms): 35 s on 16 vCPUs (AMD EPYC).", "search for the step's paths with the learned potential PET-MAD and D3(BJ), 4 runs (103 atoms): 1,346 to 3,495 s each on 32 vCPUs (AMD EPYC).", "first guesses at the step's saddles with the learned potential PET-MAD and D3(BJ), 4 runs (103 atoms): 233 to 348 s each on 16 vCPUs (AMD EPYC).", "searches for saddles and their ends with a learned potential, and not DFT, 12 runs (103 atoms): 18 to 284 s each on one shared H100.", "turning groups about their bonds, with no energies, 4 runs: 2 s each on 4 vCPUs (AMD EPYC).", "checks of the proposed structures with the learned potential PET-MAD and D3(BJ), 4 runs (103 atoms): 118 to 235 s each on 8 vCPUs (Intel Xeon).", "r²SCAN+rVV10 search for saddles and their ends in the DFT code, with the learned potential PET-MAD choosing the steps, 3 runs (103 atoms): 795 to 12,377 s each on 32 vCPUs (AMD EPYC, Intel Xeon).", "r²SCAN+rVV10 relaxation of a molecule in the DFT code, with the learned potential PET-MAD choosing the steps, 2 runs (11 to 23 atoms): 18 to 119 s each on 8 vCPUs (AMD EPYC, Intel Xeon).", "r²SCAN+rVV10 single point of a molecule in the DFT code, with a search for lower electronic states, 2 runs (11 to 23 atoms): 33 to 156 s each on 8 vCPUs (AMD EPYC, Intel Xeon).", "rev-vdW-DF2 single point of a molecule in the DFT code, with a search for lower electronic states (23 atoms): 33 s on 16 vCPUs (AMD EPYC).", "optB88-vdW single point of a molecule in the DFT code, with a search for lower electronic states (23 atoms): 31 s on 16 vCPUs (AMD EPYC).", "HSE06-D3(BJ) single point of a molecule in the DFT code, with a search for lower electronic states (23 atoms): 13 s on one H200.", "ωB97M-V single point of a molecule in the DFT code, with a search for lower electronic states (23 atoms): 20 s on one H200.", "rev-vdW-DF2 single point of a molecule in the DFT code, with a search for lower electronic states, 2 runs (11 to 23 atoms): 16 to 82 s each on 8 vCPUs (AMD EPYC, Intel Xeon).", "optB88-vdW single point of a molecule in the DFT code, with a search for lower electronic states, 2 runs (11 to 23 atoms): 16 to 84 s each on 8 vCPUs (AMD EPYC, Intel Xeon).", "HSE06-D3(BJ) single point of a molecule in the DFT code, with a search for lower electronic states (23 atoms): 54 s on 16 vCPUs (Intel Xeon).", "ωB97M-V single point of a molecule in the DFT code, with a search for lower electronic states (23 atoms): 147 s on 16 vCPUs (AMD EPYC).", "rev-vdW-DF2 single point, with a search for lower electronic states, 2 runs (80 to 103 atoms): 32 to 69 s each on 16 vCPUs (AMD EPYC).", "optB88-vdW single point, with a search for lower electronic states, 2 runs (80 to 103 atoms): 35 to 169 s each on 16 vCPUs (AMD EPYC, Intel Xeon).", "HSE06-D3(BJ) single point, with a search for lower electronic states (80 atoms): 20 s on one H200.", "ωB97M-V single point, with a search for lower electronic states (80 atoms): 55 s on one H100.", "rev-vdW-DF2 single points on 4 structures in the DFT code, with a search for lower electronic states, 3 runs (103 atoms): 214 to 1,240 s each on 16 vCPUs (AMD EPYC, Intel Xeon).", "optB88-vdW single points on 4 structures in the DFT code, with a search for lower electronic states, 3 runs (103 atoms): 218 to 489 s each on 16 vCPUs (AMD EPYC, Intel Xeon).", "HSE06-D3(BJ) single points on 4 structures in the DFT code, with a search for lower electronic states, 3 runs (103 atoms): 1,107 to 2,847 s each on 16 vCPUs (AMD EPYC, Intel Xeon).", "a run of the DFT code that needed more memory, 2 runs (92 to 103 atoms): 3,812 to 5,227 s each on 16 vCPUs (AMD EPYC, Intel Xeon).", "ωB97M-V single points on 4 structures in the DFT code, with a search for lower electronic states, 2 runs (103 atoms): 4,324 to 9,305 s each on 32 vCPUs (AMD EPYC, Intel Xeon).", "HSE06-D3(BJ) single point of a molecule in the DFT code, with a search for lower electronic states (11 atoms): 19 s on 8 vCPUs (AMD EPYC).", "ωB97M-V single point of a molecule in the DFT code, with a search for lower electronic states (11 atoms): 53 s on 8 vCPUs (AMD EPYC).", "r²SCAN+rVV10 force constants by finite differences in the DFT code, 14 runs (23 to 103 atoms): 100 to 1,945 s each on 16 vCPUs (AMD EPYC, Intel Xeon).", "HSE06-D3(BJ) single point, with a search for lower electronic states (103 atoms): 714 s on 16 vCPUs (Intel Xeon).", "ωB97M-V single point, with a search for lower electronic states (103 atoms): 7,671 s on 16 vCPUs (Intel Xeon).", "r²SCAN+rVV10 force constants by finite differences in the DFT code (23 atoms): 932 s on 8 vCPUs (AMD EPYC)."]}